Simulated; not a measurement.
{"formula": "BaCeN2", "space_group": "P6_3/mmc", "property": "elastic stiffness", "method": {"name": "r²SCAN, from the stresses under strains of about 1% with the atoms relaxed, at 0 K", "program": "dft", "known_error": "In our tests of r²SCAN on semiconductors and insulators without moments, the bulk modulus was typically 6% from the measured one (167 crystals), and the shear modulus 4%, mostly too high (57)."}, "notes": ["The constants are the independent ones, in Voigt's notation, with x along a and y in the plane of a and b.", "The first three moduli are a polycrystal's, as Hill's means of Reuss's and Voigt's bounds, and they give the sound speeds and the Debye temperature. The hydrostatic bulk modulus is a single crystal's, in the limit of zero pressure. The minimum conductivity is Cahill's estimate of what vibrations alone would carry in the same solid fully disordered, at high temperature, and isn't the crystal's.", "An elastically stable crystal can still have unstable vibrations."], "caution": "The crystal's structure or ground state is in some doubt; see the notes after the results.", "structure": {"cell": {"a": 3.669, "c": 12.651}, "sites": [["Ba", "2c", "1/3", "2/3", 0.25], ["Ce", "2a", 0, 0, 0], ["N", "4f", "1/3", "2/3", 0.5967]], "relaxed_in": "r²SCAN", "starting_structure": "a calculated one from the Materials Project"}, "values": {"bulk_modulus_GPa": 114, "shear_modulus_GPa": 43.6, "young_modulus_GPa": 116, "poisson_ratio": 0.33, "elastically_stable": true, "elastic_constants_GPa": {"C11": 187, "C12": 105, "C13": 57.8, "C33": 209, "C44": 33.7}, "density_g_per_cm3": 6.88, "hydrostatic_bulk_modulus_GPa": 113, "bulk_modulus_bounds_GPa": [113, 114], "shear_modulus_bounds_GPa": [41.4, 45.8], "universal_anisotropy_index": 0.53, "bulk_over_shear_modulus": 2.6, "young_moduli_along_x_y_z_GPa": [125, 125, 186], "linear_compressibilities_along_x_y_z_per_TPa": [2.79, 2.79, 3.25], "longitudinal_sound_speed_km_per_s": 5.0, "transverse_sound_speed_km_per_s": 2.52, "mean_sound_speed_km_per_s": 2.82, "debye_temperature_K": 318, "minimum_lattice_thermal_conductivity_W_per_m_K": 0.8}, "ground_state": {"method": "r²SCAN", "program": "dft", "energy_above_hull_meV_per_atom": 0, "magnetic_order": "none"}, "notes_on_the_results": {"notes": ["The remaining notes are on the crystal's structure and ground state.", "Learned potentials relaxed some other structures of this formula and put them higher, and DFT didn't calculate them, so one may still be lower.", "At its size, the gap in r²SCAN is typically 20 to 40% too narrow, by our tests, and can be under half the real one."]}, "run_times": {"this_property": ["r²SCAN relaxation in a fixed cell for the elastic constants, 3 runs (8 atoms, 484 k-points): from 12 s (1 step) to 27 s (3 steps) on 4 vCPUs (AMD EPYC), summing to 66 s.", "r²SCAN relaxation in a fixed cell for the elastic constants, 2 runs (8 atoms, 484 k-points, 5 steps): 23 to 33 s each on 16 vCPUs (AMD EPYC).", "Together these used 19 vCPU-minutes."]}}